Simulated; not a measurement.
{"formula": "SrBr2", "space_group": "Pnma", "property": "surface energy and band edges", "of": {"face": "(1 0 0)", "termination": "Br, with Br at 0.14 Å and Sr at 0.66 Å beneath it as cut"}, "method": {"name": "r²SCAN+rVV10 on a slab, with HSE06 for the band edges that are marked so", "program": "dft", "known_error": "In our tests on ten faces, ionisation energies were on average 0.4 eV off in HSE06 and 0.8 in r²SCAN, and up to 1.1 and 1.7 too low (MgO), and seven faces' affinities 0.3 and 0.4 eV off on average, and up to 0.9 and 1.2; the surface energy is untested."}, "notes": ["The cut breaks 5.5 Sr–Br (3.14 Å) bonds per nm², for the two new faces together.", "The slab is bare and stoichiometric. A learned potential (PET-OMat) chose its cut and starting positions, from which r²SCAN+rVV10 relaxed it, with its middle held. A reconstruction may have been missed.", "The remaining notes are on the crystal's structure and ground state.", "A real form can lie above another if it is made at high pressure or temperature. DFT can also misrank two forms, as r²SCAN puts rutile above anatase, and hcp Co above bcc.", "The gap of a halide in r²SCAN+rVV10 is typically 25 to 35% too narrow, by our tests."], "structure": {"cell": {"a": 11.279, "b": 4.675, "c": 7.753}, "sites": [["Sr", "4c", 0.1684, 0.25, 0.1377], ["Br", "4c", 0.3781, 0.25, 0.8833], ["Br", "4c", 0.3905, 0.25, 0.3817]], "relaxed_in": "r²SCAN+rVV10", "starting_structure": "a calculated one from the Materials Project", "slab": {"atoms": 24, "thickness_A": 22.6, "surface_cell": {"a": 4.68, "b": 7.75, "gamma": 90.0}}}, "values": {"surface_energy_J_per_m2": 0.22, "ionisation_energy_eV": 7.05, "electron_affinity_eV": 1.97, "ionisation_energy_hse06_eV": 7.49, "electron_affinity_hse06_eV": 1.81, "gap_at_face_eV": 5.08, "tensile_surface_stress_averaged_over_directions_N_per_m": 0.3, "outer_atoms_move_out_from_slab_middle_A": {"Br": -0.02}}, "ground_state": {"method": "r²SCAN+rVV10", "program": "dft", "energy_above_hull_meV_per_atom": 12, "magnetic_order": "none"}, "notes_on_the_results": {"notes": ["The remaining notes are on the crystal's structure and ground state.", "The crystal lies 12 meV per atom above another structure of this formula, a measured one (COD 1535424) in space group P4/n."]}, "run_times": {"this_property": ["The learned potential PET-OMat, first guess at the structure, which DFT may not use (12 atoms): 9 s on 4 vCPUs (AMD EPYC).", "The learned potential PET-OMat, screening and relaxations of candidate slabs, 3 runs (at most 128 atoms): from 54 s (1 face) to 4.1 min (14 faces) on 16 vCPUs (AMD EPYC), summing to 6.0 min.", "r²SCAN+rVV10 relaxation in a fixed cell, 6 runs (cell with vacuum): from 9 s (12 atoms, 12 k-points, 5 steps) to 38 s (36 atoms, 8 k-points, 4 steps) on 16 vCPUs (AMD EPYC), summing to 2.5 min.", "r²SCAN+rVV10 single point, 8 runs: from 7 s (12 atoms, 6 k-points, cell with vacuum) to 36 s (24 atoms, 10 k-points, cell with vacuum) on 4 vCPUs, summing to 2.0 min.", "r²SCAN+rVV10 single point, 4 runs (cell with vacuum): from 8 s (24 atoms, 15 k-points) to 23 s (36 atoms, 10 k-points) on 16 vCPUs (AMD EPYC), summing to 63 s.", "r²SCAN+rVV10 single point with band energies, 3 runs (cell with vacuum): from 20 s (24 atoms, 15 k-points, bands at 22 k-points) to 58 s (36 atoms, 10 k-points, bands at 18 k-points) on 16 vCPUs (AMD EPYC), summing to 2.1 min.", "r²SCAN+rVV10 single point with band energies, 2 runs (12 atoms, bands at 1 k-point): 10 s (16 k-points) and 11 s (30 k-points) on 4 vCPUs (AMD EPYC).", "HSE06 single point with band energies (12 atoms, 16 k-points, bands at 1 k-point): 9 s on 16 vCPUs (AMD EPYC).", "HSE06 single point, 3 runs (cell with vacuum): from 11 s (12 atoms, 6 k-points) to 48 s (24 atoms, 6 k-points) on 16 vCPUs (AMD EPYC), summing to 87 s.", "Together these used 3.7 vCPU-hours.", "These runs were for 3 cuts of its faces together."]}}